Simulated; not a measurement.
{"formula": "Hg2P3Cl", "space_group": "C2/c", "property": "large polarons", "method": {"name": "r²SCAN, by Fröhlich's model and Feynman's solution of it, from the band masses, the Born charges and the vibrations at Γ", "program": "dft", "known_error": "In our tests on six simple semiconductors and halides, the electrons' coupling lay within 20% of the value that follows from measurements in five (listed by Devreese, arXiv:cond-mat/0004497) and was half of it in CuCl (whose measured phonon we took from memory), and holes, edges of d or f bands and compounds of Pb, Bi or Po weren't tested."}, "notes": ["Spin–orbit coupling is left out. Where an edge is made of the levels of Hg, other than s levels, it can change that carrier's mass severalfold, and the other values change with the mass.", "Masses are in electron masses, at the polar phonons' energy from each band edge, and α is the Fröhlich coupling. The model leaves out short-range forces, which can trap a carrier whatever its α.", "Here k is in the reciprocal vectors of the cell that is given.", "The remaining notes are on the crystal's structure and ground state.", "The gap in r²SCAN is typically 20 to 30% too narrow, by our tests."], "caution": "Some of these results are doubtful; see the notes after them.", "values": {"electron_frohlich_coupling": 0.823, "electron_polaron_binding_meV": 13, "electron_polaron_mass_m_e": 0.4, "hole_frohlich_coupling": 1.04, "hole_polaron_binding_meV": 17, "hole_polaron_mass_m_e": 0.67, "mean_longitudinal_polar_phonon_meV": 16}, "structure": {"cell": {"a": 7.902, "b": 8.888, "c": 7.697, "beta": 97.99}, "sites": [["Hg", "8f", 0.2238, 0.1352, 0.1673], ["P", "4e", 0, 0.306, 0.25], ["P", "8f", 0.117, 0.4426, 0.4736], ["Cl", "4e", 0, 0.8722, 0.25]], "relaxed_in": "r²SCAN", "starting_structure": "a calculated one from the Materials Project"}, "ground_state": {"method": "r²SCAN", "program": "dft", "energy_above_hull_meV_per_atom": 0, "magnetic_order": "none"}, "notes_on_the_results": {"notes": ["ε∞ is 9.89 and ε₀ is 18.6, and 1/ε∞ − 1/ε₀, as a mean over directions, is 0.0473. The longitudinal polar modes that screen most lie between 11 and 18 meV.", "Electrons, at a point near k = (0, 0.58, 0): the conductivity mass is 0.34, and α uses ⟨√m⟩² = 0.35. Summed over the polar modes, α is 0.82, and with a mean phonon of 16 meV the length √(ħ/2mω) is 26.4 Å. The polaron is bound by 13.1 meV, and its mass is 0.40.", "Holes, at a point near k = (0.86, 0, −0.27): the conductivity mass is 0.55, and α uses ⟨√m⟩² = 0.56. Summed over the polar modes, α is 1.04, and with a mean phonon of 16 meV the length √(ħ/2mω) is 20.7 Å. The polaron is bound by 16.7 meV, and its mass is 0.67.", "With so narrow a calculated gap, ε∞ and a light band's mass can be far off, and the polarons' values with them."]}, "run_times": {"this_property": ["r²SCAN DFPT Γ-point phonons, permittivity and Born charges with their ground state (12 atoms, 60 k-points, further k-points of its own for the field's response): 69 s on 16 vCPUs (Intel Xeon).", "r²SCAN single point with band energies, 2 runs (12 atoms, 36 k-points): 11 s (bands at 196 k-points) and 22 s (bands at 197 k-points) on 16 vCPUs (Intel Xeon).", "r²SCAN single point with band energies (12 atoms, 36 k-points, bands at 1 k-point): 11 s on 4 vCPUs (Intel Xeon).", "Together these used 28 vCPU-minutes."]}}